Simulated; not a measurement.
{"formula": "Tl4PbCdO8", "space_group": "R3m", "property": "plasma frequency and Fermi velocity", "method": {"name": "r²SCAN", "program": "The DFT code and BoltzTraP2 26.3.1", "known_error": "In our tests on 28 metals, its plasma frequencies missed the measured ones by 13% in the median and were mostly too high, most of all in the magnets Fe and FeSn, at 1.7 and 2.6 times the measured."}, "notes": ["BoltzTraP2 interpolated the bands from 288 irreducible k-points. The sums over the Fermi surface are at 300 K, without spin–orbit coupling. The plasma frequency is Drude's, unscreened. All electrons are taken to have one mean free path λ, which isn't calculated. Correlations that make electrons heavier are left out."], "caution": "Some of these results are doubtful; see the notes after them.", "values": {"plasma_frequency_eV": 0.35, "rms_fermi_velocity_1e5_m_per_s": 1.69, "resistivity_times_mean_free_path_1e-16_ohm_m2": 728, "lowest_plasma_frequency_eV": 0.32, "highest_plasma_frequency_eV": 0.37, "resistivity_times_mean_free_path_along_best_axis_1e-16_ohm_m2": 666, "resistivity_times_mean_free_path_along_worst_axis_1e-16_ohm_m2": 897}, "structure": {"cell": {"a": 6.826, "c": 16.681}, "sites": [["Tl", "3a", 0, 0, 0], ["Tl", "9b", 0.1666, 0.8334, 0.4595], ["Pb", "3a", 0, 0, 0.626], ["Cd", "3a", 0, 0, 0.254], ["O", "3a", 0, 0, 0.389], ["O", "3a", 0, 0, 0.8601], ["O", "9b", 0.1444, 0.8556, 0.7106], ["O", "9b", 0.1829, 0.8171, 0.2096]], "relaxed_in": "r²SCAN", "starting_structure": "a calculated one from the Alexandria database"}, "ground_state": {"method": "r²SCAN", "program": "dft", "energy_above_hull_meV_per_atom": 62, "magnetic_order": "none"}, "notes_on_the_results": {"notes": ["The plasma frequency is 0.37 eV in the ab plane and 0.32 along c, with a root mean square of 0.35. On their own k-mesh, these sums have 0.027 states per eV and atom at the Fermi level.", "The resistivity times λ is 666 × 10⁻¹⁶ Ω m² in the ab plane and 897 along c, with a harmonic mean of 728.", "In this method it has few carriers, whose number rests on a slight overlap of the bands, so these figures are only rough.", "The remaining notes are on the crystal's structure and ground state.", "The ground state's bands, in r²SCAN, touch or overlap only slightly, and that functional can close a real gap."]}, "run_times": {"this_property": ["r²SCAN single point with band energies, 5 runs (14 atoms, 6×6×6 k-mesh): from 9 s (bands at 44 k-points) to 70 s (bands at 320 k-points) on 16 vCPUs, summing to 2.8 min.", "BoltzTraP2, band interpolation and Boltzmann transport, 3 runs (14 atoms, 2 bands): from 2 s (44 irreducible k-points) to 4 s (288 irreducible k-points) on 4 vCPUs (Intel Xeon), summing to 8 s.", "Together these used 45 vCPU-minutes."]}}